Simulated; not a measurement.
{"formula": "Zr2Ni5Ir", "space_group": "Pbam", "property": "optical response and colour of a metal", "method": {"name": "r²SCAN", "program": "dft", "known_error": "In our tests on 21 metals, its reflectance near 633 nm missed the measured one by 4 percentage points in the median, but by 19 to 28 in copper, TiN and AuAl₂, and in an earlier test by 38 in VN."}, "notes": ["The spectrum is that of independent particles, without local fields or spin–orbit coupling. The free electrons' damping isn't calculated, but taken as 0.1 eV. The transitions between bands are smeared by 0.1 eV, and their lifetimes, which would smooth peaks and dips, are left out.", "A reflectance is a flat surface's at normal incidence, and the colour is that of its mirror reflection in daylight. They and ε are means over polarisations. The film is free-standing and has that mean ε, and the sunlight is AM1.5G. The sphere is far smaller than the wavelength, and a value for a range is a mean over photon energy.", "The lowest plasmon is taken as the first energy at which ε₁ rises through zero with an ε₂ under 2, or under 5 if that zero is sharp. The strongest peak of energy loss can lie far higher. Over 8 eV ε₁ often grazes zero, so the plasmon can be many eV wide, and another zero could have counted. Its energy hasn't been tested against measurement."], "structure": {"cell": {"a": 5.326, "b": 10.64, "c": 3.764}, "sites": [["Zr", "4g", 0.2541, 0.3733, 0], ["Ni", "2b", 0, 0, 0.5], ["Ni", "4g", 0.2481, 0.1267, 0], ["Ni", "4h", 0, 0.7511, 0.5], ["Ir", "2d", 0, 0.5, 0.5]], "relaxed_in": "r²SCAN", "starting_structure": "a guess, made by putting other elements into a known structure and scaling its cell"}, "values": {"unscreened_plasma_energy_of_free_electrons_eV": 3.27, "least_unscreened_plasma_energy_over_polarisations_eV": 3.0, "polarisation_of_plasmon_and_onset": "along a", "lowest_plasmon_eV": 14.89, "interband_onset_eV": null, "reflectance_percent": {"450 nm": 62, "550 nm": 61, "633 nm": 62, "650 nm": 61}, "permittivity_at_633_nm": {"ε1": 16, "ε2": 43}, "interband_ε2": {"0.5 eV": 16, "0.75 eV": 11, "1 eV": 15, "1.25 eV": 28, "1.5 eV": 40, "2 eV": 43, "3 eV": 28, "5 eV": 9.9}, "colour_CIELAB": {"L*": 83, "a*": 1, "b*": 0, "C*": 1}, "sunlight_absorbed_by_an_opaque_piece_percent": 41, "daylight_through_a_10_nm_film_percent": 10, "width_of_hyperbolic_range_eV": 0.0, "absorption_of_a_small_sphere_in_water_um2_per_um3": {"400 to 700 nm": 7.5, "700 to 1350 nm": 2.1}, "mean_interband_ε2_from_800_to_2500_nm": 21}, "ground_state": {"method": "r²SCAN", "program": "dft", "energy_above_hull_meV_per_atom": 13, "magnetic_order": "none"}, "notes_on_the_results": {"notes": ["The free electrons' plasma energy is 3.27 eV (3.5 along a, 3.0 along b and 3.3 along c). The plasmon is given for light polarised along a, where the crystal conducts best. That polarisation's ε₁ first rises through zero at 0.60 eV, but with an ε₂ of 19 that is too damped to count as a plasmon. The lowest zero that is sharp, or has little loss, is the plasmon at 14.89 eV.", "Up to 8 eV, the mean ε₂ of the transitions between bands has a local peak of 43 at 2.0 eV. For light polarised along a, the ε₂ of the transitions between bands is already over 1 at 0.3 eV, the lowest energy that is looked at, so no onset is given. A clear window, in which it stays under 1 just above the plasmon, is looked for only where the plasmon lies under 5 eV.", "The absorption of a small sphere of it in water has no strong, clear peak between 0.5 and 5 eV, but rises to 52 μm² per μm³ by 5 eV. The sphere's plasmon needs ε₁ near −3.5 and a small ε₂.", "From 2.27 eV to 2.49 eV, ε₁ is negative for one polarisation and positive for another, and that is the widest of several such stretches. But to count as hyperbolic it has to be larger in size than ε₂ in both, and no such range is 0.05 eV wide. Within that stretch it comes nearest at 2.32 eV, where ε is −0.89 + 34i along a, 2.7 + 32i along b and 9.7 + 39i along c."]}, "run_times": {"this_property": ["r²SCAN single point with independent-particle optics (16 atoms, 288 k-points, 144-point k-mesh for the optics, 279 bands, k·p interpolation between the k-points): 11 min on 4 vCPUs (Intel Xeon)."]}}